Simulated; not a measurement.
{"material": "amorphous SiO₂/largely crystalline HfO₂ with an oxide layer of 50% Sn and 50% Ti, at 10.9×10¹⁴ cations/cm²", "family": "thinner and thicker dipole layers between amorphous silica and largely crystalline hafnia", "design": {"dopant": "Ti", "codopant": "Sn", "share": 50, "cations": 12}, "added_cations_1e14_per_cm2": {"Sn": 5.44, "Ti": 5.44}, "method": "Learned potentials made this structure. NEP89 quenched the two films, and PET-MAD relaxed them, and then, with every mass set to 25 u, melted the middle of the stack at 5000 K, held it at 3200 K for 4.5 ps, cooled it to 1400 K in 9 ps and then to 100 K, and relaxed it. r²SCAN at 500 eV (PAW, Γ point, dipole correction) then relaxed it for up to 12 steps, towards 0.12 eV/Å. Atoms tagged 0 stayed where the potentials put them, and those tagged 2 moved as one body. The undoped stacks' and crystalline oxides' values were calculated beforehand in the DFT code, with the same PAW files. A threshold shift is the vacuum step of a blank, which is the same stack with a layer of HfO₂, less this stack's. The blank's layer has as many cations as this one. What HSE06 adds to the blank is taken from a blank with eight. No cell was tested for whether bonds still join the silica to the hafnia.", "check_against_measurements": "At this dose the method failed its check. With La, Al and Y, mean shifts from the blank were 0.37 V off, where predicting no shift gives 0.29, though the three came out in the measured order. From the stack with no layer, which wasn't the check's zero, they were 0.20 V off. The measured values were interpolated or scaled from other doses, and the other elements and quantities are unchecked at this one. No measured shift was compared for Sn. Measured with Ti alone, in other stacks: about +0.25 V for 1 nm of its oxide (Maeng et al., Applied Physics Letters 96, 082905, 2010).", "limits": "There is no silicon channel, gate metal or fixed charge, and the layer was put at the interface by hand. The potentials have no explicit long-range electrostatics. PET-MAD's energies favour large dipoles more than r²SCAN's do, so it probably exaggerates differences between layers. The slab's free faces can set its gap. The melt's height is fixed by an assumed volume for each oxide, which the added thickness mostly repeats.", "note": "This is one small glass. Its step scatters from glass to glass by 0.6 to 1.2 V, depending on the layer, so only the mean of many is a prediction. A state's shares are as the DFT code divides it among the atoms, and another division would give other shares.", "zero_of_the_shifts": "The blank only adds HfO₂ to HfO₂, which should shift nothing, yet its vacuum step lies 0.41 ± 0.05 V from that of the stack with no layer, for an unknown cause. So the zero of these shifts is unsure by about that much, and those from the blank were mostly more negative than the measured ones. This layer's mean shift is negative from the blank and positive from the stack with no layer, so the calculation doesn't show which way it moves a threshold.", "threshold_shift_of_all_cells_V": {"mean": -0.137, "standard_error": 0.065, "cells": 120, "mean_from_the_stack_with_no_layer": 0.294}, "r2SCAN": {"vacuum_step_hafnia_less_silica_eV": -1.748, "slab_gap_eV": 2.896, "highest_filled_state_shares": {"O": 0.96, "Si": 0.0, "Hf": 0.04, "Sn": 0.0, "Ti": 0.0}, "lowest_empty_state_shares": {"O": 0.22, "Si": 0.01, "Hf": 0.01, "Sn": 0.04, "Ti": 0.72}, "threshold_shift_V": -0.244, "largest_force_left_eV_per_angstrom": 0.114, "dopants": {"Sn": {"effective_coordination_number": 4.89, "oxygen_bond_angstrom": 2.017, "share_of_its_oxygens_on_Si": 0.21, "share_of_its_oxygens_on_Hf": 0.54}, "Ti": {"effective_coordination_number": 4.48, "oxygen_bond_angstrom": 1.896, "share_of_its_oxygens_on_Si": 0.26, "share_of_its_oxygens_on_Hf": 0.52}}, "Si_O_Si_bridges": 42, "oxygens_on_one_Si": 12, "O_O_bonds": 0}, "structure_from_the_learned_potentials": {"cell_angstrom": [10.5, 10.5, 31.0], "elements": "O O Si O Si Si Si O O O O Si O O O O O O O Si O Si O Si O Si Si O O Si O Si O O O O O Si O O Si O Si Si O O Si O O O O Si Si O O O Si O Si O O O O O O O O Si O Si Si O Hf O O Hf O Hf O O Hf O Hf O O O O O Hf Hf O O Hf O O O O Hf O O Hf O O O O O O O Hf Hf O O O O Hf O Hf O Hf Hf O O Hf Hf Hf O O Hf O O Hf O Hf O O O O Hf O Hf O O O O O O O O O O O O O O Sn O O Sn Ti Sn O O Sn O O O O Sn Ti O Ti Ti Ti Ti Sn O O O O O", "tags": "011100011011011010010101011011011011110001000101111110110001100010011101221111111222212112211211212112111122122121222221122211212222211122112121111111111111111111111111111111111111", "positions_angstrom": [[1.367, 3.552, 9.195], [2.801, 5.055, 10.949], [6.752, 5.113, 9.798], [4.844, 4.171, 12.196], [2.68, 0.043, 7.4], [1.785, 3.06, 7.699], [7.221, 2.867, 6.084], [4.88, 9.273, 13.364], [8.868, 8.807, 10.812], [1.906, 1.447, 7.632], [7.451, 0.123, 11.886], [4.843, 8.289, 12.08], [5.672, 4.278, 8.787], [5.094, 9.95, 18.587], [4.358, 6.777, 12.495], [3.459, 10.0, 8.746], [3.746, 2.059, 13.116], [0.466, 3.497, 6.774], [2.461, 7.602, 8.726], [3.214, 2.996, 14.35], [6.526, 1.433, 5.682], [10.12, 7.414, 13.084], [8.234, 2.994, 7.436], [7.408, 9.444, 10.771], [9.153, 5.465, 6.706], [4.315, 5.52, 11.484], [6.823, 4.412, 17.53], [6.089, 9.77, 6.916], [8.71, 2.337, 11.802], [7.271, 1.684, 12.219], [8.081, 5.749, 9.024], [10.344, 9.437, 10.946], [0.917, 2.979, 11.554], [5.876, 3.805, 6.297], [2.668, 2.009, 15.476], [0.376, 8.568, 12.213], [5.494, 5.96, 10.434], [2.108, 3.578, 10.618], [10.291, 7.312, 8.019], [7.688, 7.738, 7.494], [4.943, 3.433, 7.607], [8.525, 10.264, 15.522], [8.811, 6.591, 7.827], [9.366, 3.856, 6.554], [3.839, 0.305, 6.252], [3.773, 8.622, 10.886], [5.399, 0.698, 6.649], [3.408, 2.578, 10.598], [0.855, 6.402, 13.423], [8.955, 6.554, 12.298], [5.818, 0.286, 16.073], [0.651, 4.899, 14.001], [8.435, 5.027, 12.513], [5.242, 8.067, 8.706], [7.603, 4.596, 11.14], [9.816, 4.332, 13.182], [3.756, 8.474, 9.278], [8.5, 3.417, 5.164], [6.584, 8.789, 8.084], [5.915, 2.012, 11.37], [0.314, 5.048, 15.57], [1.533, 9.385, 7.103], [3.312, 3.668, 7.397], [7.314, 9.8, 9.133], [8.22, 4.528, 18.336], [0.505, 9.265, 9.496], [5.182, 1.82, 7.839], [10.284, 1.904, 12.035], [7.323, 4.811, 13.703], [4.495, 2.633, 11.799], [1.046, 8.33, 8.282], [10.471, 0.518, 11.222], [8.384, 9.507, 24.302], [4.886, 0.442, 25.829], [1.268, 1.432, 21.902], [1.395, 10.443, 20.415], [1.423, 9.221, 22.114], [4.813, 5.176, 20.403], [8.439, 9.134, 22.268], [4.651, 4.011, 22.075], [9.992, 2.427, 21.72], [10.132, 5.375, 24.02], [1.38, 4.256, 24.306], [3.134, 0.119, 24.017], [3.133, 5.366, 24.011], [10.086, 9.328, 20.22], [10.134, 0.124, 24.009], [2.05, 4.049, 13.872], [1.284, 5.25, 20.497], [6.634, 6.842, 25.402], [1.382, 0.441, 25.83], [8.349, 6.641, 21.972], [5.979, 1.297, 17.732], [1.38, 2.883, 25.78], [6.636, 4.232, 20.515], [10.302, 1.253, 19.798], [4.879, 2.884, 25.784], [8.396, 5.274, 20.47], [3.132, 2.84, 23.824], [5.972, 1.656, 19.838], [6.619, 2.571, 21.657], [8.381, 5.695, 25.836], [1.395, 2.263, 17.853], [1.399, 3.968, 22.081], [1.339, 6.718, 21.971], [3.165, 1.024, 20.37], [10.133, 8.098, 23.823], [6.633, 8.096, 23.819], [6.797, 7.971, 21.737], [10.134, 6.845, 25.408], [4.883, 5.693, 25.825], [4.932, 1.475, 22.148], [10.134, 2.848, 23.822], [8.462, 3.917, 22.183], [3.134, 6.84, 25.398], [3.133, 8.092, 23.815], [10.135, 1.591, 25.404], [6.635, 0.123, 24.012], [6.634, 1.589, 25.407], [3.098, 2.524, 21.742], [8.272, 1.37, 21.416], [8.385, 0.441, 25.83], [1.383, 9.506, 24.301], [3.134, 1.589, 25.408], [10.092, 7.906, 21.704], [3.101, 3.747, 19.938], [8.383, 8.136, 25.775], [3.137, 7.715, 21.715], [4.883, 8.134, 25.773], [8.385, 2.883, 25.777], [4.883, 4.251, 24.305], [6.634, 5.371, 24.014], [8.384, 4.258, 24.307], [0.779, 0.09, 16.024], [4.872, 9.198, 22.12], [4.092, 2.103, 17.736], [1.386, 8.135, 25.774], [4.885, 9.505, 24.301], [6.69, 2.977, 16.706], [6.548, 8.402, 18.495], [1.386, 5.694, 25.831], [6.513, 5.333, 16.194], [6.628, 2.844, 23.826], [6.835, 9.516, 20.332], [3.039, 4.82, 16.914], [6.298, 8.415, 11.328], [2.06, 7.466, 17.631], [3.402, 9.686, 16.446], [6.987, 6.895, 19.796], [9.527, 2.778, 16.367], [0.032, 1.612, 13.596], [4.612, 3.789, 14.834], [9.374, 7.96, 14.419], [3.1, 8.925, 20.117], [0.679, 6.18, 17.095], [3.039, 6.235, 20.209], [4.722, 7.472, 18.052], [9.854, 2.8, 18.322], [2.244, 0.7, 16.75], [4.594, 6.0, 16.654], [8.243, 9.449, 18.224], [9.946, 3.765, 20.169], [9.81, 1.179, 15.319], [5.038, 6.724, 21.684], [0.924, 4.74, 18.434], [9.658, 7.418, 17.079], [5.426, 4.784, 18.353], [4.919, 0.064, 20.597], [2.836, 3.369, 18.056], [8.192, 1.478, 18.5], [3.149, 8.767, 18.144], [8.662, 8.53, 16.02], [8.63, 0.051, 19.682], [6.432, 3.65, 14.759], [5.079, 9.102, 15.335], [4.31, 7.274, 15.235], [10.117, 6.416, 20.17], [6.816, 8.199, 16.363], [6.949, 2.155, 13.772], [1.937, 10.215, 18.397]]}, "structure_after_r2SCAN": {"cell_angstrom": [10.5, 10.5, 31.0], "elements": "O O Si O Si Si Si O O O O Si O O O O O O O Si O Si O Si O Si Si O O Si O Si O O O O O Si O O Si O Si Si O O Si O O O O Si Si O O O Si O Si O O O O O O O O Si O Si Si O Hf O O Hf O Hf O O Hf O Hf O O O O O Hf Hf O O Hf O O O O Hf O O Hf O O O O O O O Hf Hf O O O O Hf O Hf O Hf Hf O O Hf Hf Hf O O Hf O O Hf O Hf O O O O Hf O Hf O O O O O O O O O O O O O O Sn O O Sn Ti Sn O O Sn O O O O Sn Ti O Ti Ti Ti Ti Sn O O O O O", "tags": "011100011011011010010101011011011011110001000101111110110001100010011101221111111222212112211211212112111122122121222221122211212222211122112121111111111111111111111111111111111111", "positions_angstrom": [[1.367, 3.552, 9.195], [2.81, 4.977, 10.955], [6.76, 5.091, 9.783], [4.864, 4.087, 12.175], [2.68, 0.043, 7.4], [1.785, 3.06, 7.699], [7.221, 2.867, 6.084], [4.894, 9.131, 13.352], [8.865, 8.72, 10.779], [1.906, 1.447, 7.632], [7.459, 0.03, 11.889], [4.851, 8.202, 12.037], [5.672, 4.278, 8.787], [5.047, 9.513, 18.474], [4.344, 6.706, 12.454], [3.459, 10.0, 8.746], [3.78, 1.968, 13.114], [0.466, 3.497, 6.774], [2.461, 7.602, 8.726], [3.204, 2.86, 14.362], [6.526, 1.433, 5.682], [10.154, 7.283, 13.066], [8.234, 2.994, 7.436], [7.414, 9.38, 10.752], [9.153, 5.465, 6.706], [4.327, 5.439, 11.466], [6.786, 4.053, 17.472], [6.089, 9.77, 6.916], [8.692, 2.255, 11.725], [7.269, 1.596, 12.166], [8.081, 5.749, 9.024], [10.337, 9.353, 10.948], [0.924, 2.875, 11.522], [5.876, 3.805, 6.297], [2.7, 1.844, 15.493], [0.378, 8.451, 12.189], [5.508, 5.923, 10.44], [2.11, 3.51, 10.613], [10.291, 7.312, 8.019], [7.688, 7.738, 7.494], [4.943, 3.433, 7.607], [8.522, 10.048, 15.562], [8.811, 6.591, 7.827], [9.366, 3.856, 6.554], [3.839, 0.305, 6.252], [3.773, 8.606, 10.882], [5.399, 0.698, 6.649], [3.405, 2.506, 10.586], [0.876, 6.247, 13.374], [8.952, 6.472, 12.286], [5.815, -0.064, 15.994], [0.629, 4.743, 13.936], [8.433, 4.946, 12.467], [5.242, 8.067, 8.706], [7.601, 4.524, 11.102], [9.807, 4.217, 13.072], [3.756, 8.474, 9.278], [8.5, 3.417, 5.164], [6.584, 8.789, 8.084], [5.908, 1.919, 11.331], [0.197, 4.844, 15.476], [1.533, 9.385, 7.103], [3.312, 3.668, 7.397], [7.314, 9.8, 9.133], [8.179, 4.146, 18.274], [0.505, 9.265, 9.496], [5.182, 1.82, 7.839], [10.263, 1.839, 12.006], [7.328, 4.71, 13.668], [4.497, 2.55, 11.782], [1.046, 8.33, 8.282], [10.447, 0.42, 11.27], [8.311, 8.932, 24.187], [4.813, -0.132, 25.714], [1.219, 0.885, 21.788], [1.352, 9.938, 20.275], [1.357, 8.681, 21.978], [4.715, 4.644, 20.299], [8.368, 8.608, 22.147], [4.587, 3.465, 21.965], [9.962, 1.918, 21.618], [10.058, 4.8, 23.905], [1.306, 3.681, 24.191], [3.061, -0.456, 23.902], [3.059, 4.791, 23.896], [10.014, 8.878, 20.113], [10.061, -0.451, 23.894], [2.034, 3.892, 13.86], [1.216, 4.745, 20.41], [6.56, 6.267, 25.287], [1.308, -0.134, 25.715], [8.277, 6.12, 21.887], [6.02, 0.924, 17.628], [1.306, 2.308, 25.665], [6.565, 3.755, 20.423], [10.284, 0.794, 19.671], [4.805, 2.31, 25.669], [8.328, 4.788, 20.38], [3.058, 2.266, 23.709], [5.974, 1.16, 19.749], [6.569, 2.076, 21.548], [8.308, 5.12, 25.721], [1.368, 1.827, 17.769], [1.318, 3.419, 21.973], [1.268, 6.182, 21.873], [3.132, 0.503, 20.26], [10.059, 7.523, 23.708], [6.559, 7.521, 23.704], [6.722, 7.446, 21.615], [10.06, 6.27, 25.293], [4.81, 5.118, 25.71], [4.886, 0.949, 22.037], [10.061, 2.273, 23.707], [8.39, 3.366, 22.075], [3.061, 6.265, 25.284], [3.06, 7.517, 23.7], [10.061, 1.016, 25.289], [6.561, -0.452, 23.897], [6.561, 1.014, 25.292], [3.036, 1.987, 21.63], [8.239, 0.856, 21.284], [8.311, -0.134, 25.715], [1.31, 8.931, 24.186], [3.06, 1.014, 25.293], [10.023, 7.41, 21.586], [3.008, 3.248, 19.833], [8.309, 7.562, 25.66], [3.057, 7.209, 21.576], [4.809, 7.559, 25.658], [8.312, 2.308, 25.662], [4.809, 3.676, 24.19], [6.561, 4.796, 23.899], [8.31, 3.683, 24.192], [0.834, -0.197, 15.752], [4.771, 8.668, 21.987], [4.114, 1.704, 17.681], [1.312, 7.56, 25.659], [4.811, 8.93, 24.186], [6.647, 2.652, 16.607], [6.505, 7.96, 18.391], [1.312, 5.119, 25.716], [6.536, 5.046, 16.181], [6.555, 2.269, 23.711], [6.744, 9.011, 20.244], [2.957, 4.474, 16.892], [6.305, 8.34, 11.29], [2.032, 7.067, 17.454], [3.392, 9.332, 16.314], [6.982, 6.445, 19.673], [9.54, 2.498, 16.3], [-0.006, 1.598, 13.577], [4.581, 3.714, 14.851], [9.441, 7.803, 14.426], [2.976, 8.416, 19.955], [0.561, 5.83, 17.087], [2.958, 5.734, 20.091], [4.691, 7.063, 17.894], [9.856, 2.418, 18.233], [2.25, 0.341, 16.615], [4.527, 5.588, 16.506], [8.153, 9.104, 18.125], [9.906, 3.297, 20.097], [9.809, 0.924, 15.22], [4.968, 6.202, 21.538], [0.802, 4.3, 18.32], [9.584, 7.109, 17.099], [5.364, 4.371, 18.261], [4.899, -0.427, 20.487], [2.821, 2.933, 17.918], [8.199, 1.126, 18.398], [3.116, 8.366, 17.995], [8.655, 8.283, 16.024], [8.612, -0.341, 19.599], [6.44, 3.525, 14.691], [5.093, 8.747, 15.271], [4.359, 6.915, 15.118], [10.054, 5.946, 20.068], [6.824, 7.88, 16.254], [6.959, 2.041, 13.727], [1.884, 9.803, 18.222]]}, "run_times": ["melt and quench of 2 cells with the learned potential PET-MAD, 64 runs (180 atoms): 2,502 to 6,397 s each on 4 vCPUs (AMD EPYC, Intel Xeon).", "r²SCAN relaxation, 127 runs (180 atoms): 124 to 801 s each on 16 vCPUs (AMD EPYC, Intel Xeon).", "HSE06 single point, 4 runs (180 atoms): 538 to 1,555 s each on 16 vCPUs (AMD EPYC, Intel Xeon)."]}